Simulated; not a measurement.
{"formula": "CuAs2O4", "space_group": "P4_2/mbc", "property": "relaxed structure and ground state", "method": {"name": "BLYP", "program": "dft", "in_general": "The crystal is relaxed with density functional theory in a plane-wave PAW code, using BLYP, a GGA functional, with spin. DFT starts from a learned potential's guess (PET-MAD or PET-OMat) where that lies near the starting structure, and from the starting structure too where the guess goes far. A few collinear magnetic orders are tried wherever a moment survives, and the relaxation keeps the starting symmetry unless such an order lowers it. All this is at 0 K, for perfectly ordered crystals, without zero-point energy, spin–orbit coupling, a Hubbard U or long-range dispersion forces."}, "structure": {"cell": {"a": 9.923, "c": 5.744}, "sites": [["Cu", "4d", 0, 0.5, 0.25], ["As", "8h", 0.1449, 0.2317, 0], ["O", "8g", 0.2372, 0.7372, 0.25], ["O", "8h", 0.0957, 0.4084, 0]], "relaxed_in": "BLYP", "starting_structure": "a measured one from the Crystallography Open Database", "before_relaxation": {"space_group": "P4_2/mbc", "cell": {"a": 8.592, "c": 5.573}, "sites": [["Cu", "4d", 0, 0.5, 0.25], ["As", "8h", 0.1613, 0.2008, 0], ["O", "8g", 0.2034, 0.7034, 0.25], ["O", "8h", 0.1246, 0.4029, 0]]}}, "values": {"volume_Å3_per_atom": 20.2, "density_g_per_cm3": 3.26, "formation_energy_eV_per_atom": -1.045, "band_gap_eV": 0.88, "least_direct_gap_eV": 1.06, "magnetic_order": "antiferromagnetic", "net_spin_moment_μB_per_formula_unit": 0.0, "largest_atomic_spin_moment_μB": 0.58}, "measured": ["Measured at an unlisted temperature: a = 8.592 Å and c = 5.573 Å (Pertlik, Mineralogy and Petrology, 1975; COD 9009582). The relaxed volume is 37.5% larger. In the measured cell, the relaxed fractional coordinates put the farthest atom 0.41 Å from its measured place. One As atom's 3 nearest O in the measured crystal lie at a mean of 1.80 Å, and in the relaxed one the same atoms lie at a mean of 1.84 Å. Either the calculation or the measurement may be at fault, since published coordinates are often much less sure than the cell."], "notes_on_the_results": {"notes": ["Relaxed CuAs₂O₄: space group P4_2/mbc, 28 atoms in the primitive cell, 20.20 Å³ per atom, 3.26 g/cm³", "Neighbours: Cu has 4 O at 1.95 Å [CuO₄ square, angles 85 to 95°]. As has 3 O (1 at 1.82 and 2 at 1.85 Å) [AsO₃ trigonal pyramid]. O1 has 2 As at 1.85 Å (130° apart). O2 has 1 As at 1.82 Å and 2 Cu at 1.95 Å. The shortest Cu–Cu distance is 2.87 Å.", "The strongest bonds, judged by their lengths, form chains, and the shortest contact between those is Cu–O at 3.33 Å.", "DFT ends in this structure from a learned potential's guess, which lay near the starting structure.", "Formation energy: −1.045 eV per atom, from fcc Cu (space group Fm-3m), grey As (space group R-3m) and O₂ molecules.", "Magnetism: antiferromagnetic, with no net moment. Spins are opposed in all of the Cu–Cu pairs at 2.87 Å. The spins form alternating (101) layers, 2.5 Å apart. The moments within atomic spheres, whose radii are about 0.4 of each atom's shortest bond and so grow with it, are Cu ±0.58 μB.", "This is the lowest state found from 16 collinear starts. On the structure relaxed from parallel spins, rougher runs with fewer k-points give the states these energies in meV per Cu, by the share of Cu–Cu pairs that are opposed: this order (all at 2.86 Å and all at 6.90 Å), −16.7; all at 2.86 Å and half at 6.90 Å, −16.6; all at 2.86 Å and none at 6.90 Å, −16.5; half at 2.86 Å and none at 6.90 Å, −13.0; parallel, 0. With each relaxed and with the full k-points, this state lies 22 meV per Cu below parallel spins. The list leaves out further states, from −13.0 up.", "Band gap (BLYP): 0.88 eV, indirect, from Γ to Z. The least direct gap is 1.06 eV, at Z."]}, "run_times": {"this_calculation": ["BLYP single point, 13 runs (28 atoms): from 11 s (24 k-points, light settings) to 94 s (24 k-points, spin-polarised, light settings) on 4 vCPUs, summing to 8.4 min.", "BLYP single point, 7 runs (spin-polarised): from 12 s to 55 s (both of those: 56 atoms, 16 k-points, light settings) on 16 vCPUs, summing to 2.8 min.", "BLYP relaxation, 9 runs (spin-polarised): from 13 s (28 atoms, 45 k-points, 2 steps) to 1.8 min (56 atoms, 3×3×3 k-mesh, 10 steps) on 16 vCPUs, summing to 6.8 min.", "BLYP single point with band energies, 2 runs (28 atoms, 72 k-points, spin-polarised): 23 s (bands at 9 k-points) and 84 s (bands at 33 k-points) on 16 vCPUs (AMD EPYC).", "Together these used 3.6 vCPU-hours."]}}